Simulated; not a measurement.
{"formula": "ZnScInS3", "space_group": "Cmcm", "property": "spin–orbit splittings at the band edges", "method": {"name": "r²SCAN with spin–orbit coupling", "program": "dft", "known_error": "In our tests on 11 semiconductors with no atom heavier than tellurium, r²SCAN's split-off energies were typically 5% under the measured ones (in Carrier and Wei, arXiv:cond-mat/0403409), while its gaps are usually too narrow, and its spin splittings have had only one test against measurement (Sakano et al., arXiv:1205.3005)."}, "notes": ["The bands, and so the gap, were made self-consistent with spin–orbit coupling, with no atom moved.", "The crystal has an inversion, which with time reversal keeps every level twofold, so no band's spins are split.", "Coordinates of k are in the reciprocal axes of the conventional cell.", "The remaining notes are on the crystal's structure and ground state.", "The gap in r²SCAN is typically 20 to 30% too narrow, by our tests."], "structure": {"cell": {"a": 3.784, "b": 14.075, "c": 10.049}, "sites": [["Zn", "4c", 0, 0.4581, 0.25], ["Sc", "4a", 0, 0, 0], ["In", "4c", 0, 0.7406, 0.25], ["S", "4c", 0, 0.0595, 0.25], ["S", "8f", 0, 0.3784, 0.0521]], "relaxed_in": "r²SCAN", "starting_structure": "a calculated one from the Open Quantum Materials Database"}, "values": {"r²SCAN_gap_without_the_coupling_eV": 1.6, "r²SCAN_gap_with_the_coupling_eV": 1.59, "valence_top_at": "zone-boundary point k = (0, 1, 0)", "conduction_bottom_at": "near k = (0.5, 0.5, 0.46)", "valence_spin_splitting_meV": 0, "valence_spin_splitting_coefficient_α_eV_Å": 0, "conduction_spin_splitting_meV": 0, "conduction_spin_splitting_coefficient_α_eV_Å": 0}, "ground_state": {"method": "r²SCAN", "program": "dft", "energy_above_hull_meV_per_atom": 94, "magnetic_order": "none"}, "notes_on_the_results": {"notes": ["Without the coupling, neither edge is a threefold level that lies clear of the other bands, so no split-off energy is given."]}, "run_times": {"this_property": ["r²SCAN+SOC single point with band energies (12 atoms, 48 k-points, with a search for the band edges over many further k-points): 14 s on 16 vCPUs (AMD EPYC)."]}}